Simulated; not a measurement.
{"formula": "Cs3(O2)2", "space_group": "Fdd2", "property": "relaxed structure and formation energy", "method": {"name": "r²SCAN+rVV10", "program": "dft", "known_error": "On compounds with a large volume per atom in our tests, it missed measured formation enthalpies by 0.06 eV per atom and volumes by 1.7% on average. Its competing phases and elements may have used any of our builds. Put on one zero, their energies agreed within 0.13 meV per atom in nine of ten, but about one magnetic run in fifty ended in another state."}, "notes": ["A learned potential took the relaxation's first steps, and DFT finished it. No distortion of lower symmetry was looked for, except any that an order of spins or orbitals brings, so the crystal may be unstable against one.", "The hull is built from a list of measured and predicted phases of these elements, in the same method. Most of those were relaxed by a learned potential and then loosely by DFT, which in a few left the potential's cell as it was.", "A label such as Cs1 counts that element's sites, in the structure's order.", "The formation energy is relative to bcc Cs and O₂ molecules.", "Our list of phases has no other structure of this formula, so none was compared.", "r²SCAN+rVV10 can choose the wrong magnetic order, or give one to a crystal that really has none."], "caution": "Some of these results are doubtful; see the notes after them.", "values": {"formation_energy_eV_per_atom": -1.136, "energy_above_hull_meV_per_atom": 2, "cohesive_energy_eV_per_atom": 3.1, "band_gap_eV": 0.07, "gap_is_direct": false, "least_direct_gap_eV": 0.13, "density_g_per_cm3": 4.68, "volume_Å3_per_atom": 23.48, "magnetic_order": "ferromagnetic", "kind_of_order_is_decided_in_this_method": false, "net_moment_μB_per_formula_unit": 1.0, "dimensions_of_bonding": 3, "is_polar": true, "nearest_neighbours_Å": {"O–O": 1.41, "Cs–O": 2.9}, "neighbours": {"Cs1": "8 O (4 at 2.90 to 2.93 and 4 at 3.34 to 3.38 Å)", "Cs2": "8 O at 2.93 to 3.24 Å", "O1": "1 O at 1.41 Å and 6 Cs at 2.90 to 3.38 Å", "O2": "1 O at 1.41 Å and 6 Cs at 2.93 to 3.34 Å"}, "shortest_distances_of_other_pairs_Å": {"Cs–Cs": 3.71}, "lowest_mixture_of_other_formulas": [{"formula": "Cs4(O2)3", "space_group": "I-43d", "share_of_atoms": 0.714, "formation_energy_eV_per_atom": -1.102, "structure_is_from": "the Materials Project"}, {"formula": "Cs2O2", "space_group": "Immm", "share_of_atoms": 0.286, "formation_energy_eV_per_atom": -1.225, "structure_is_from": "the Materials Project"}], "energy_above_that_mixture_meV_per_atom": 2}, "structure": {"cell": {"a": 14.66, "b": 16.49, "c": 5.439}, "sites": [["Cs", "8a", 0, 0, 0], ["Cs", "16b", 0.007, 0.1606, 0.4765], ["O", "16b", 0.1011, 0.184, 0.9612], ["O", "16b", 0.105, 0.4861, 0.0432]], "relaxed_in": "r²SCAN+rVV10", "before_relaxation": {"source": "a calculated one, made by putting other elements into a structure from the Materials Project or the Crystallography Open Database and relaxing it with the learned potential PET-OMat", "space_group": "Fdd2", "cell": {"a": 15.487, "b": 16.794, "c": 5.577}, "sites": [["Cs", "8a", 0, 0, 0], ["Cs", "16b", 0.003, 0.1634, 0.5031], ["O", "16b", 0.0963, 0.1785, 0.987], ["O", "16b", 0.1106, 0.4802, 0.0719]]}}, "notes_on_the_results": {"notes": ["The magnetic order is undecided, since the lowest states are too close to rank with confidence.", "The gap depends on the order: in r²SCAN+rVV10 and on the same k-points, another state, with opposed spins and no net moment, has a gap of 0.27 eV.", "The band gap is indirect, from a point near k = (0, 0, 0.49) to Γ. Both edges of the gap belong to the minority spin. The least direct gap within one spin lies at Γ. Here k is in the reciprocal axes of the conventional cell.", "In r²SCAN+rVV10, a gap as narrow as this crystal's is often half the real one, or less."]}, "run_times": {"relaxation_and_ground_state": ["The learned potential PET-MAD, first guess at the structure, which DFT may not use (14 atoms): 11 s on 4 vCPUs (Intel Xeon).", "r²SCAN+rVV10 single point, 8 runs (14 atoms): from 12 s (81 k-points, light settings) to 94 s (360 k-points, spin-polarised) on 4 vCPUs, summing to 4.8 min.", "r²SCAN+rVV10 single point, 5 runs (spin-polarised): from 11 s (14 atoms, 81 k-points, light settings) to 40 s (14 atoms, 324 k-points) on 16 vCPUs, summing to 2.0 min.", "r²SCAN+rVV10 single point, 2 runs (spin-polarised): 3 s (14 atoms, 81 k-points, light settings) and 7 s (28 atoms, 180 k-points) on one H100 GPU.", "r²SCAN+rVV10 relaxation (14 atoms, 160 k-points, spin-polarised, 6 steps): 5 s on one H100 GPU.", "r²SCAN+rVV10 single point with band energies, 2 runs (14 atoms, 360 k-points, spin-polarised): 4 s (bands at 11 k-points) and 5 s (bands at 123 k-points) on one H100 GPU.", "Together these used 52 vCPU-minutes and 23 s of an H100."]}}